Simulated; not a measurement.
{"formula": "FeTe", "space_group": "P4/nmm", "property": "the elastic constants, and the bulk, shear and Young's moduli", "method": {"name": "small strains, starting from the crystal as relaxed in revPBE+D3", "program": "our DFT code", "run_in": "revPBE+D3", "as_run": ["Our DFT code strained the relaxed crystal, in revPBE+D3."], "by_quantity": ["bulk modulus: revPBE+D3, Hill's mean"], "in_general": "The cell is strained slightly along each independent direction, its atoms are relaxed, and the elastic constants are read from the stresses, in the ground state's own method and magnetic order. The moduli are Hill's means for a dense polycrystal at 0 K. They say how a perfect crystal gives at first, and nothing of when it yields or breaks. Our DFT code, VASP or ABINIT gives the forces and stresses, and our own scripts fit the constants to them. Outside our DFT code they also relax the atoms, and they correct VASP's stress for its cutoff.", "caveats": ["The ground state's runs didn't search the filling of the open d or f shell, so a state of lower energy, perhaps with a gap, may have been missed.", "Real crystals have extra Fe between the layers, as in Fe₁.₀₅Te. It is left out here."]}, "notes": ["Our DFT code strained the relaxed crystal, in revPBE+D3."], "values": {"bulk_modulus_in_GPa": 61, "shear_modulus_in_GPa": 35, "Young's_modulus_in_GPa": 89}, "structure": {"origin_choice": 2, "cell": {"a": 3.589, "c": 6.153}, "sites": [["Fe", "2a", 0.75, 0.25, 0], ["Te", "2c", 0.25, 0.25, 0.2984]], "relaxed_in": "revPBE+D3", "starting_structure": "a calculated one from the Materials Project"}, "notes_on_the_results": {"notes": ["Elastic constants in GPa (atoms relaxed under strains of about 2%, x along a and y in the plane of a and b): C₁₁ = 109, C₁₂ = 73.3, C₁₃ = 36.0, C₃₃ = 73.3, C₄₄ = 40.5, C₆₆ = 63.7.", "A polycrystal, by Hill's mean: bulk modulus 61.4 GPa, shear modulus 35.2 GPa, Young's modulus 88.6 GPa, Poisson's ratio 0.26."]}, "run_times": {"this_calculation": ["Our DFT code, revPBE+D3 relaxation in a fixed cell for the elastic constants, 5 runs (4 atoms, 5,292 k-points, spin-polarised): from 28 s (3 steps) to 3.5 min (4 steps) on 16 vCPUs, summing to 9.0 min."]}}